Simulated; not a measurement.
{"formula": "KTiF4", "space_group": "Pnma", "property": "relaxed structure and formation energy", "method": {"name": "r²SCAN+U (U = 1.4 eV on Ti)", "program": "dft", "known_error": "On oxides and halides with a U in our tests, it missed measured formation enthalpies by 0.03 eV per atom and volumes by 1% on average. Its competing phases and elements may have used any of our builds. Put on one zero, their energies agreed within 0.13 meV per atom in nine of ten, but about one magnetic run in fifty ended in another state."}, "notes": ["The hull is built from a list of measured and predicted phases of these elements, in the same method. Most of those were relaxed by a learned potential and then loosely by DFT, which in a few left the potential's cell as it was.", "The energies of the metals with a U, and of O₂, F₂ and Cl₂, each have a shift that is fitted to measured formation enthalpies.", "In our tests on fluorides of Cr and Co, the method favoured the metal's higher valence by about 0.2 eV per metal atom, which bears on the energy above the hull.", "A label such as K1 counts that element's sites, in the structure's order.", "The formation energy is relative to bcc K, Ti's fitted energy and F₂'s fitted energy.", "In our tests on five chlorides and bromides, the gap in r²SCAN with a U was up to 1.5 eV too narrow. We have tested no fluoride, whose gap may be several eV too narrow.", "r²SCAN+U can choose the wrong magnetic order, or give one to a crystal that really has none.", "A U can give moments to a compound with one d electron that really has none, as it does the metal SrVO₃, and VO₂, whose ions really pair."], "caution": "Some of these results are doubtful; see the notes after them.", "values": {"formation_energy_eV_per_atom": -3.549, "energy_above_hull_meV_per_atom": 0, "band_gap_eV": 2.24, "gap_is_direct": true, "least_direct_gap_eV": 2.24, "density_g_per_cm3": 2.91, "volume_Å3_per_atom": 15.49, "magnetic_order": "antiferromagnetic", "kind_of_order_is_decided_in_this_method": true, "net_moment_μB_per_formula_unit": 0.0, "dimensions_of_bonding": 3, "is_polar": false, "nearest_neighbours_Å": {"Ti–F": 1.9, "K–F": 2.64}, "neighbours": {"K1": "7 F (4 at 2.64, 2 at 2.70 and 1 at 2.75 Å)", "K2": "9 F at 2.72 to 2.98 Å", "Ti": "6 F (2 at 1.90 and 4 at 2.03 Å) [TiF₆ octahedron]", "F1, F2 and F5": "2 Ti at 2.03 Å (143 to 156° apart) and 1 K at 2.75 to 2.98 Å", "F3 and F4": "1 Ti at 1.90 Å and 3 K at 2.64 to 2.76 Å"}, "shortest_distances_of_other_pairs_Å": {"K–Ti": 3.74, "Ti–Ti": 3.85, "K–K": 3.96}, "lowest_mixture_of_other_formulas": [{"formula": "K5Ti3F14", "space_group": "P4/mnc", "share_of_atoms": 0.524, "formation_energy_eV_per_atom": -3.464, "structure_is_from": "the Materials Project"}, {"formula": "KTi2F7", "space_group": "P2/m", "share_of_atoms": 0.476, "formation_energy_eV_per_atom": -3.599, "structure_is_from": "the Materials Project"}], "energy_above_that_mixture_meV_per_atom": -21}, "structure": {"cell": {"a": 12.112, "b": 7.733, "c": 7.941}, "sites": [["K", "4c", 0.0102, 0.25, 0.1227], ["K", "4c", 0.0317, 0.25, 0.625], ["Ti", "8d", 0.2463, 0.5012, 0.3733], ["F", "4c", 0.2854, 0.25, 0.3259], ["F", "4c", 0.2965, 0.25, 0.9203], ["F", "8d", 0.0929, 0.0491, 0.3602], ["F", "8d", 0.1008, 0.0526, 0.8886], ["F", "8d", 0.2434, 0.0541, 0.6233]], "relaxed_in": "r²SCAN+U (U = 1.4 eV on Ti)", "before_relaxation": {"source": "a calculated one from the Materials Project", "space_group": "Pnma", "cell": {"a": 12.046, "b": 7.711, "c": 7.927}, "sites": [["K", "4c", 0.0118, 0.25, 0.1222], ["K", "4c", 0.0303, 0.25, 0.6243], ["Ti", "8d", 0.2468, 0.5009, 0.3727], ["F", "4c", 0.2863, 0.25, 0.3231], ["F", "4c", 0.2959, 0.25, 0.9216], ["F", "8d", 0.0927, 0.0504, 0.3621], ["F", "8d", 0.0994, 0.0537, 0.8852], ["F", "8d", 0.2468, 0.0548, 0.6227]]}}, "notes_on_the_results": {"notes": ["DFT reaches this structure both by itself and after a learned potential has taken the relaxation's first steps. No distortion of lower symmetry was looked for, except any that an order of spins or orbitals brings, so the crystal may be unstable against one.", "Through its 6 F, Ti shares corners with 4 Ti (Ti–F–Ti 143 to 156°). That count leaves out K.", "Another structure of this formula, one built by analogy with a form of CsTiF₄, in space group P4/nmm, lies 17 meV per atom above the crystal.", "The relaxed crystal is itself among the listed phases, one from the Materials Project, and the Materials Project or the COD lists a sample in its space group.", "In rougher runs, whose k-points may differ, another magnetic order lies only 1.8 meV per Ti above the one that is given, and has a gap in r²SCAN+U that is about 0.3 eV narrower.", "Occupations of the d shells' natural orbitals, out of 1 for each spin, with U = 1.4 eV on Ti: Ti, majority 0.99, 0.21, 0.15, 0.10 × 2 and minority 0.19, 0.15, 0.09 × 2, 0.06.", "The electrons with a U may settle in several states, and this is the lowest that a search found in this cell.", "The band gap is direct, at Γ."]}, "run_times": {"relaxation_and_ground_state": ["The learned potential PET-MAD, first guess at the structure, which DFT may not use (48 atoms): 22 s on 4 vCPUs (Intel Xeon).", "r²SCAN+U single point, 45 runs (spin-polarised): from 20 s (48 atoms, 18 k-points) to 2.3 min (48 atoms, 75 k-points) on 16 vCPUs (AMD EPYC), summing to 26 min.", "r²SCAN+U single point, 3 runs (48 atoms, light settings): from 20 s (18 k-points) to 40 s (8 k-points, spin-polarised) on 4 vCPUs (AMD EPYC), summing to 99 s.", "r²SCAN+U search for the lowest filling of the orbitals, 3 runs (48 atoms, 4 k-points, spin-polarised, light settings): 75 s to 22 min each on 4 vCPUs (AMD EPYC), summing to 41 min.", "r²SCAN+U relaxation, 2 runs (48 atoms, spin-polarised): 21 s (8 k-points, 3 steps) and 63 s (18 k-points, 7 steps) on 16 vCPUs (AMD EPYC).", "r²SCAN+U single point with band energies, 2 runs (48 atoms, 75 k-points, spin-polarised): 82 s (bands at 16 k-points) and 2.0 min (bands at 36 k-points) on 16 vCPUs (AMD EPYC).", "Together these used 11 vCPU-hours."]}}